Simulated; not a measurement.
{"formula": "Ba2Ga3Al6", "space_group": "P-62m", "property": "relaxed structure and formation energy", "method": {"name": "r²SCAN", "program": "dft", "known_error": "On alloys and other crystals with few anions or none in our tests, it missed measured formation enthalpies by 0.05 eV per atom and volumes by 1.5% on average. Its competing phases and elements may have used any of our builds. Put on one zero, their energies agreed within 0.13 meV per atom in nine of ten, but about one magnetic run in fifty ended in another state."}, "notes": ["A learned potential took the relaxation's first steps, and DFT finished it. No distortion of lower symmetry was looked for, except any that an order of spins or orbitals brings, so the crystal may be unstable against one.", "The hull is built from a list of measured and predicted phases of these elements, in the same method. Most of those were relaxed by a learned potential and then loosely by DFT, which in a few left the potential's cell as it was.", "The states at the Fermi level are averaged over about 0.1 eV.", "A label such as Al1 counts that element's sites, in the structure's order.", "The formation energy is relative to bcc Ba, α-Ga and fcc Al.", "Our list of phases has no other structure of this formula, so none was compared."], "structure": {"cell": {"a": 8.043, "c": 4.412}, "sites": [["Ba", "2c", "1/3", "2/3", 0], ["Ga", "3g", 0.3624, 0, 0.5], ["Al", "3f", 0.1877, 0, 0], ["Al", "3g", 0.7071, 0, 0.5]], "relaxed_in": "r²SCAN", "before_relaxation": {"source": "a calculated one from the Alexandria database", "space_group": "P-62m", "cell": {"a": 8.092, "c": 4.448}, "sites": [["Ba", "2c", "1/3", "2/3", 0], ["Ga", "3g", 0.3663, 0, 0.5], ["Al", "3f", 0.1876, 0, 0], ["Al", "3g", 0.712, 0, 0.5]]}}, "values": {"formation_energy_eV_per_atom": -0.308, "energy_above_hull_meV_per_atom": 56, "cohesive_energy_eV_per_atom": 3.41, "band_gap_eV": 0.0, "states_at_fermi_level_per_eV_per_atom": 0.3, "unenhanced_sommerfeld_coefficient_mJ_per_K2_per_mol_of_atoms": 0.7, "density_g_per_cm3": 4.34, "volume_Å3_per_atom": 22.47, "magnetic_order": "none", "dimensions_of_bonding": 3, "is_polar": false, "nearest_neighbours_Å": {"Al–Al": 2.61, "Ga–Al": 2.62, "Ba–Ga": 3.39}, "neighbours": {"Ba": "6 Ga at 3.39 Å and 9 Al (3 at 3.42 and 6 at 3.61 Å)", "Ga": "5 Al (2 at 2.62, 2 at 2.68 and 1 at 2.77 Å) and 4 Ba at 3.39 Å", "Al1": "6 Al (2 at 2.61 and 4 at 3.02 Å), 2 Ga at 2.62 Å and 2 Ba at 3.42 Å", "Al2": "3 Ga (2 at 2.68 and 1 at 2.77 Å), 4 Al at 3.02 Å and 4 Ba at 3.61 Å"}, "lowest_mixture_of_other_formulas": [{"formula": "BaGaAl3", "space_group": "I4mm", "share_of_atoms": 0.455, "formation_energy_eV_per_atom": -0.362, "structure_is_from": "Alexandria"}, {"formula": "BaGa2Al2", "space_group": "I4/mmm", "share_of_atoms": 0.455, "formation_energy_eV_per_atom": -0.438, "structure_is_from": "the Materials Project"}, {"formula": "Al", "share_of_atoms": 0.091}], "energy_above_that_mixture_meV_per_atom": 56}, "notes_on_the_results": {"notes": ["No moments survive from a start with parallel spins."]}, "run_times": {"relaxation_and_ground_state": ["The learned potential PET-MAD, first guess at the structure, which DFT may not use (11 atoms): 16 s on 4 vCPUs (AMD EPYC).", "r²SCAN single point, 4 runs (11 atoms): from 6 s (200 k-points, light settings) to 17 s (396 k-points) on 4 vCPUs (AMD EPYC), summing to 46 s.", "r²SCAN relaxation, 2 runs (11 atoms, 5 steps): 9 s (225 k-points) and 14 s (396 k-points) on 16 vCPUs (AMD EPYC).", "r²SCAN single point with band energies (11 atoms, 225 k-points, bands at 98 k-points): 8 s on 16 vCPUs (Intel Xeon).", "Together these used 12 vCPU-minutes."]}}